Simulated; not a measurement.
{"material": "amorphous SiO₂/largely crystalline HfO₂ with an oxide layer of 75% Ge and 25% B", "family": "dipole layers between amorphous silica and largely crystalline hafnia", "design": {"dopant": "Ge", "codopant": "B", "share": 25}, "added_cations_1e14_per_cm2": {"B": 1.81, "Ge": 5.44}, "method": "Learned potentials made this structure. NEP89 quenched the two films, and PET-MAD relaxed them, and then, with every mass set to 25 u, melted the middle of the stack at 5000 K, held it at 3200 K for 4.5 ps, cooled it to 1400 K in 9 ps and then to 100 K, and relaxed it. r²SCAN at 500 eV (PAW, Γ point, dipole correction) then relaxed it for up to 12 steps, towards 0.12 eV/Å. Atoms tagged 0 stayed where the potentials put them, and those tagged 2 moved as one body. The undoped stacks' and crystalline oxides' values were calculated beforehand in the DFT code, with the same PAW files. A threshold shift is the vacuum step of a blank, which is the same stack with a layer of HfO₂, less this stack's.", "check_against_measurements": "This method missed its check: for six elements, differences between mean shifts were 0.32 V off, where 0.25 was allowed and predicting no change gives 0.44. That supports a large change's direction, and not its size. The other quantities are unchecked. No measured shift was compared for B. No measured shift was compared for Ge.", "limits": "There is no silicon channel, gate metal or fixed charge, and the layer was put at the interface by hand. The potentials have no explicit long-range electrostatics. PET-MAD's energies favour large dipoles more than r²SCAN's do, so it probably exaggerates differences between layers. The slab's free faces can set its gap. The melt's height is fixed by an assumed volume for each oxide, which the added thickness mostly repeats.", "note": "This is one small glass. Its step scatters from glass to glass by 0.6 to 1.2 V, depending on the layer, so only the mean of many is a prediction. A state's shares are as the DFT code divides it among the atoms, and another division would give other shares.", "zero_of_the_shifts": "The blank only adds HfO₂ to HfO₂, which should shift nothing, yet its vacuum step lies 0.26 ± 0.05 V from that of the stack with no layer, for an unknown cause. So the zero of these shifts is unsure by about that much, and those from the blank were mostly more negative than the measured ones. This layer's mean shift is negative from the blank and positive from the stack with no layer, so the calculation doesn't show which way it moves a threshold.", "threshold_shift_of_all_cells_V": {"mean": -0.161, "standard_error": 0.087, "cells": 124, "mean_from_the_stack_with_no_layer": 0.099}, "r2SCAN": {"vacuum_step_hafnia_less_silica_eV": -0.854, "slab_gap_eV": 4.088, "highest_filled_state_shares": {"O": 0.95, "Si": 0.0, "Hf": 0.04, "Ge": 0.0, "B": 0.0}, "lowest_empty_state_shares": {"O": 0.56, "Si": 0.02, "Hf": 0.11, "Ge": 0.31, "B": 0.01}, "threshold_shift_V": -0.936, "largest_force_left_eV_per_angstrom": 0.092, "dopants": {"B": {"effective_coordination_number": 2.99, "oxygen_bond_angstrom": 1.38, "share_of_its_oxygens_on_Si": 0.0, "share_of_its_oxygens_on_Hf": 0.33}, "Ge": {"effective_coordination_number": 4.22, "oxygen_bond_angstrom": 1.79, "share_of_its_oxygens_on_Si": 0.09, "share_of_its_oxygens_on_Hf": 0.59}}, "Si_O_Si_bridges": 47, "oxygens_on_one_Si": 2, "O_O_bonds": 0}, "structure_from_the_learned_potentials": {"cell_angstrom": [10.5, 10.5, 29.0], "elements": "O O Si O Si O Si O O O O Si O Si O O Si O O O O O O Si O O O O Si O O O Si Si Si O O Si O O Si O Si O O Si Si O O Si O Si Si O Si Si O O O O O O O O O O O Si O O Si Si Hf O O Hf O Hf Hf O O O O O O Hf O Hf O O O O O Hf Hf O Hf Hf O O Hf Hf O O Hf Hf Hf O O Hf O Hf O O O O O O Hf Hf O O O Hf O Hf O O O O O O O O O O O O Hf O O O Hf Hf O O Ge O Ge O Ge O O O O Ge Ge B O O O O Ge O B O O", "tags": "11100011000100101010111111001111011110100100110001010000101110011011010122222211221222221121222212211121121121211122221212121121112111112112112111111111111111111111111", "positions_angstrom": [[7.071, 2.562, 10.543], [3.355, 4.948, 10.546], [0.715, 6.255, 11.001], [10.055, 2.446, 9.129], [4.059, 4.326, 6.178], [10.076, 6.903, 7.97], [3.279, 5.252, 12.161], [7.912, 1.02, 12.482], [9.13, 8.247, 6.092], [6.52, 6.773, 7.933], [8.006, 0.011, 6.024], [5.012, 9.477, 10.559], [5.602, 4.932, 6.113], [1.937, 6.441, 5.871], [1.277, 7.334, 9.914], [5.473, 0.71, 6.761], [6.398, 5.626, 12.248], [7.048, 4.171, 8.165], [7.196, 7.03, 12.196], [9.766, 10.467, 7.877], [9.089, 0.336, 10.306], [5.611, 8.05, 10.119], [3.809, 1.474, 10.64], [3.024, 0.602, 9.507], [4.918, 3.341, 9.36], [9.838, 6.818, 11.611], [3.003, 5.303, 5.333], [2.064, 6.485, 7.496], [9.08, 0.068, 11.889], [1.088, 2.653, 15.642], [2.064, 3.192, 9.253], [4.788, 5.806, 12.54], [3.913, 1.186, 6.605], [8.471, 7.652, 11.436], [6.436, 3.781, 9.661], [6.237, 0.066, 10.621], [1.871, 6.164, 12.172], [9.46, 9.825, 6.387], [6.542, 5.009, 10.734], [7.665, 1.368, 8.218], [1.809, 9.397, 6.128], [8.155, 7.803, 9.85], [6.841, 5.403, 7.11], [6.835, 9.361, 8.137], [8.699, 9.05, 12.196], [0.639, 3.284, 10.009], [6.793, 7.977, 8.992], [0.389, 10.054, 5.603], [3.007, 0.001, 5.895], [4.007, 0.873, 12.148], [3.948, 2.685, 5.886], [3.462, 4.021, 9.203], [1.074, 7.456, 8.331], [0.328, 6.162, 5.566], [9.141, 1.09, 8.893], [9.542, 6.713, 6.444], [2.542, 1.062, 12.821], [3.537, 4.511, 7.659], [3.875, 9.723, 9.42], [5.376, 1.632, 12.583], [0.322, 4.847, 10.278], [3.166, 1.264, 8.051], [1.465, 8.93, 7.691], [0.788, 2.6, 11.475], [4.282, 9.749, 12.004], [2.218, 7.992, 5.366], [0.055, 0.318, 12.5], [6.633, 1.366, 11.547], [8.254, 5.712, 6.33], [1.595, 0.401, 10.293], [6.946, 0.243, 7.267], [1.267, 1.087, 11.775], [9.731, 8.779, 23.23], [2.727, 2.281, 21.661], [7.976, 4.685, 23.657], [7.98, 0.871, 22.142], [9.725, 2.284, 21.658], [4.478, 0.871, 22.145], [4.36, 4.984, 18.352], [7.994, 1.04, 19.932], [2.728, 7.529, 21.645], [0.979, 9.923, 23.662], [4.587, 8.67, 19.087], [7.982, 9.928, 23.663], [9.729, 5.002, 21.842], [6.23, 8.78, 23.234], [6.228, 10.256, 21.853], [0.981, 6.117, 22.125], [9.563, 1.38, 17.71], [7.724, 3.478, 19.236], [4.476, 9.927, 23.667], [0.905, 6.347, 19.929], [9.734, 7.53, 21.642], [2.73, 3.535, 23.243], [6.228, 3.538, 23.238], [7.977, 2.242, 23.614], [2.845, 2.277, 19.566], [9.727, 3.536, 23.24], [9.73, 10.256, 21.846], [2.71, 6.723, 14.696], [2.744, 3.654, 15.2], [8.177, 5.072, 18.107], [4.48, 2.24, 23.618], [2.64, 1.341, 17.85], [6.318, 7.466, 19.493], [0.979, 0.87, 22.14], [9.616, 2.348, 19.508], [9.697, 6.623, 17.723], [0.979, 7.481, 23.6], [9.804, 7.861, 19.545], [0.979, 4.679, 23.658], [1.048, 5.344, 18.109], [4.528, 3.65, 19.87], [2.745, 8.862, 17.513], [6.229, 5.003, 21.837], [7.982, 7.487, 23.596], [6.224, 2.282, 21.658], [2.731, 5.0, 21.844], [2.677, 7.869, 19.53], [7.98, 6.12, 22.123], [6.255, 5.858, 18.142], [4.48, 4.684, 23.659], [8.112, 6.31, 19.909], [2.729, 8.778, 23.233], [1.015, 8.887, 19.736], [7.876, 10.206, 18.288], [0.975, 2.236, 23.615], [4.53, 6.337, 20.021], [7.898, 8.844, 19.792], [4.071, 2.264, 15.422], [6.231, 7.533, 21.644], [3.91, 5.165, 16.107], [10.067, 4.094, 18.65], [2.808, 6.422, 18.146], [0.942, 1.6, 20.007], [9.557, 9.133, 17.927], [4.483, 7.486, 23.596], [6.75, 1.475, 15.361], [6.044, 2.31, 19.476], [2.729, 10.254, 21.849], [5.307, 3.106, 17.6], [4.447, 1.082, 20.044], [4.48, 6.119, 22.123], [9.177, 8.263, 16.142], [2.939, 4.119, 13.283], [10.073, 5.47, 14.025], [8.382, 5.393, 14.678], [4.556, 7.455, 16.099], [10.466, 1.454, 16.137], [8.127, 10.083, 16.004], [5.374, 1.666, 16.461], [6.53, 8.647, 17.638], [7.993, 7.02, 15.235], [9.104, 1.503, 15.032], [8.271, 4.511, 16.188], [4.718, 8.794, 17.252], [2.504, 10.458, 16.889], [3.691, 6.478, 15.664], [6.272, 0.915, 17.917], [4.36, 10.389, 16.394], [1.217, 5.168, 16.103], [0.977, 10.485, 16.033], [0.937, 6.341, 14.816], [2.438, 3.931, 18.421], [7.958, 0.853, 15.443], [0.316, 7.913, 15.189], [7.206, 4.832, 13.454]]}, "structure_after_r2SCAN": {"cell_angstrom": [10.5, 10.5, 29.0], "elements": "O O Si O Si O Si O O O O Si O Si O O Si O O O O O O Si O O O O Si O O O Si Si Si O O Si O O Si O Si O O Si Si O O Si O Si Si O Si Si O O O O O O O O O O O Si O O Si Si Hf O O Hf O Hf Hf O O O O O O Hf O Hf O O O O O Hf Hf O Hf Hf O O Hf Hf O O Hf Hf Hf O O Hf O Hf O O O O O O Hf Hf O O O Hf O Hf O O O O O O O O O O O O Hf O O O Hf Hf O O Ge O Ge O Ge O O O O Ge Ge B O O O O Ge O B O O", "tags": "11100011000100101010111111001111011110100100110001010000101110011011010122222211221222221121222212211121121121211122221212121121112111112112112111111111111111111111111", "positions_angstrom": [[7.059, 2.603, 10.504], [3.286, 5.067, 10.483], [0.618, 6.228, 10.965], [10.055, 2.446, 9.129], [4.059, 4.326, 6.178], [10.076, 6.903, 7.97], [3.28, 5.202, 12.124], [7.918, 1.066, 12.388], [9.13, 8.247, 6.092], [6.52, 6.773, 7.933], [8.006, 0.011, 6.024], [5.016, 9.494, 10.548], [5.602, 4.932, 6.113], [1.937, 6.441, 5.871], [1.27, 7.296, 9.919], [5.473, 0.71, 6.761], [6.394, 5.569, 12.149], [7.048, 4.171, 8.165], [7.156, 6.992, 12.189], [9.766, 10.467, 7.877], [9.096, 0.29, 10.272], [5.611, 8.063, 10.116], [3.768, 1.473, 10.626], [3.011, 0.588, 9.496], [4.876, 3.361, 9.392], [9.802, 6.867, 11.6], [3.003, 5.303, 5.333], [2.064, 6.485, 7.496], [9.057, 0.06, 11.859], [1.077, 2.298, 15.347], [2.047, 3.217, 9.271], [4.794, 5.716, 12.479], [3.913, 1.186, 6.605], [8.411, 7.664, 11.448], [6.406, 3.8, 9.628], [6.225, 0.1, 10.574], [1.742, 6.043, 12.204], [9.46, 9.825, 6.387], [6.508, 5.09, 10.595], [7.665, 1.368, 8.218], [1.809, 9.397, 6.128], [8.149, 7.81, 9.852], [6.841, 5.403, 7.11], [6.835, 9.361, 8.137], [8.598, 9.066, 12.211], [0.617, 3.274, 10.021], [6.793, 7.977, 8.992], [0.389, 10.054, 5.603], [3.007, 0.001, 5.895], [3.999, 0.891, 12.14], [3.948, 2.685, 5.886], [3.433, 4.056, 9.203], [1.074, 7.456, 8.331], [0.328, 6.162, 5.566], [9.141, 1.09, 8.893], [9.542, 6.713, 6.444], [2.516, 1.044, 12.791], [3.537, 4.511, 7.659], [3.87, 9.717, 9.412], [5.362, 1.685, 12.512], [0.235, 4.828, 10.256], [3.166, 1.264, 8.051], [1.465, 8.93, 7.691], [0.751, 2.565, 11.47], [4.297, 9.771, 11.996], [2.218, 7.992, 5.366], [0.052, 0.239, 12.442], [6.618, 1.402, 11.497], [8.254, 5.712, 6.33], [1.574, 0.383, 10.255], [6.946, 0.243, 7.267], [1.245, 1.05, 11.741], [9.783, 8.405, 22.752], [2.779, 1.908, 21.184], [8.028, 4.312, 23.179], [8.031, 0.498, 21.664], [9.777, 1.91, 21.181], [4.53, 0.498, 21.667], [4.444, 4.62, 17.868], [8.031, 0.668, 19.48], [2.779, 7.156, 21.167], [1.031, 9.55, 23.184], [4.624, 8.31, 18.646], [8.034, 9.554, 23.185], [9.781, 4.629, 21.365], [6.282, 8.407, 22.756], [6.28, 9.883, 21.375], [1.032, 5.744, 21.647], [9.591, 0.958, 17.306], [7.79, 3.106, 18.795], [4.528, 9.554, 23.19], [0.98, 5.953, 19.448], [9.786, 7.156, 21.165], [2.781, 3.161, 22.765], [6.28, 3.165, 22.76], [8.029, 1.868, 23.136], [2.891, 1.908, 19.063], [9.779, 3.162, 22.763], [9.782, 9.883, 21.369], [2.897, 6.443, 14.321], [2.747, 3.283, 14.944], [8.262, 4.695, 17.684], [4.532, 1.866, 23.141], [2.661, 0.87, 17.415], [6.379, 7.097, 19.024], [1.031, 0.497, 21.663], [9.661, 1.979, 19.062], [9.822, 6.245, 17.258], [1.031, 7.108, 23.123], [9.877, 7.472, 19.077], [1.031, 4.306, 23.181], [1.11, 4.966, 17.594], [4.556, 3.285, 19.384], [2.798, 8.436, 17.017], [6.281, 4.63, 21.359], [8.034, 7.114, 23.118], [6.276, 1.909, 21.18], [2.783, 4.626, 21.367], [2.73, 7.472, 19.063], [8.031, 5.747, 21.645], [6.345, 5.478, 17.693], [4.532, 4.31, 23.181], [8.185, 5.938, 19.442], [2.78, 8.405, 22.755], [1.077, 8.501, 19.265], [7.936, 9.816, 17.852], [1.026, 1.863, 23.138], [4.592, 5.972, 19.544], [7.97, 8.462, 19.355], [4.078, 1.867, 15.043], [6.283, 7.159, 21.166], [4.02, 4.787, 15.684], [10.158, 3.713, 18.218], [2.863, 6.021, 17.684], [0.998, 1.249, 19.538], [9.624, 8.753, 17.48], [4.534, 7.113, 23.118], [6.775, 1.062, 14.926], [6.098, 1.938, 19.013], [2.781, 9.881, 21.371], [5.394, 2.734, 17.139], [4.49, 0.724, 19.561], [4.531, 5.745, 21.646], [9.373, 7.934, 15.664], [2.926, 3.93, 13.052], [10.141, 5.048, 13.579], [8.525, 5.026, 14.328], [4.74, 7.028, 15.753], [10.492, 1.05, 15.756], [8.182, 9.685, 15.564], [5.421, 1.275, 16.031], [6.579, 8.294, 17.226], [8.154, 6.645, 14.917], [9.133, 1.137, 14.665], [8.388, 4.09, 15.787], [4.784, 8.426, 16.82], [2.551, 10.028, 16.396], [3.838, 6.115, 15.27], [6.322, 0.529, 17.475], [4.408, 9.994, 15.928], [1.316, 4.869, 15.578], [0.997, 10.076, 15.569], [1.103, 5.986, 14.191], [2.53, 3.498, 17.753], [7.989, 0.46, 15.035], [0.433, 7.531, 14.604], [7.232, 4.609, 13.166]]}, "run_times": ["melt and quench of 2 cells with the learned potential PET-MAD, 64 runs (167 atoms): 2,628 to 5,734 s each on 4 vCPUs (AMD EPYC, Intel Xeon).", "r²SCAN relaxation, 127 runs (167 atoms): 89 to 947 s each on 16 vCPUs (AMD EPYC, Intel Xeon).", "HSE06 single point, 4 runs (167 atoms): 550 to 1,149 s each on 16 vCPUs (AMD EPYC, Intel Xeon)."]}